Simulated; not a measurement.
{"formula": "Rb3HSe2O8", "space_group": "C2/c", "property": "orbital make-up of the electronic states", "method": {"name": "r²SCAN, with Löwdin's projections of the states", "program": "our DFT code", "known_error": "In our tests on 61 crystals, our DFT code and VASP agreed within 0.05 eV on a centre and 1 point on a share nine times in ten, but another choice of orbitals often changes a share by 10 to 60% of itself, and typically moves a centre by 0.1 eV, or by 0.3 for an early metal's d and 0.7 for a metal's p."}, "notes": ["Our DFT code projects the states on free atoms' orbitals, made orthogonal by Löwdin's method, and our own script averages over energy, so counts and shares are approximate.", "A shell's centre is the mean energy of the middle 80% of its filled states, over all its element's atoms, and its marks are the means around their 10% and 90% points. Its count includes its share of the bonds, so a formally empty shell has one too.", "What a shell has below the lowest energy that is counted, as in the 2s bands of N, O and F, is left out, so its count can be short.", "Energies are from the valence-band top, and states are counted down to −12 eV, or −17 for Rb 4p. A shell may have gaps between its marks, so its centre is a mean and needn't be a level. Weight in a distant band can pull a mark far out, and the centre too.", "The shares of the highest filled and the lowest empty state are means over any states that are degenerate with them. Those within 0.3 eV can differ, since a flatter band nearby can outweigh that state.", "These states are calculated without spin–orbit coupling, which would split Rb 4p and Se 4p.", "The remaining notes are on the crystal's structure and ground state.", "The gap in r²SCAN is typically 20 to 30% too narrow, by our tests."], "caution": "Some of these results are doubtful; see the notes after them.", "structure": {"cell": {"a": 15.453, "b": 6.104, "c": 10.458, "beta": 102.92}, "sites": [["Rb", "4e", 0, 0.2437, 0.25], ["Rb", "8f", 0.1931, 0.269, 0.6521], ["H", "4a", 0, 0, 0], ["Se", "8f", 0.1168, 0.2232, 0.9637], ["O", "8f", 0.0059, 0.1706, 0.9429], ["O", "8f", 0.1275, 0.4519, 0.8883], ["O", "8f", 0.1555, 0.2396, 0.1225], ["O", "8f", 0.1578, 0.0129, 0.9004]], "relaxed_in": "r²SCAN", "starting_structure": "a calculated one from the Materials Project"}, "values": {"filled_shells": {"Rb 4p": {"electrons_per_atom": 6.0, "centre_eV": -7.94, "lower_mark_eV": -8.2, "upper_mark_eV": -7.6}, "H 1s": {"electrons_per_atom": 0.4, "centre_eV": -6.87, "lower_mark_eV": -9.5, "upper_mark_eV": -3.5}, "Se 4p": {"electrons_per_atom": 1.4, "centre_eV": -4.77, "lower_mark_eV": -6.2, "upper_mark_eV": -3.4}, "O 2p": {"electrons_per_atom": 4.9, "centre_eV": -1.77, "lower_mark_eV": -5.6, "upper_mark_eV": -0.2}}, "shares_within_0.3_eV_of_the_valence_band_top_percent": {"O 2p": 99, "the rest": 1}, "shares_within_0.3_eV_of_the_conduction_band_bottom_percent": {"O 2p": 30, "H 1s": 1, "the rest": 70}, "shares_of_the_highest_filled_state_percent": {"O 2p": 99, "the rest": 1}, "shares_of_the_lowest_empty_state_percent": {"O 2p": 27, "H 1s": 1, "the rest": 73}}, "ground_state": {"method": "r²SCAN", "program": "our DFT code", "energy_above_hull_meV_per_atom": 0, "magnetic_order": "none"}, "notes_on_the_results": {"notes": ["The highest energy at which Rb 4p holds most of the states is −7.52 eV, and the next band begins 1.10 eV above that.", "The rest of the states lies in shells that aren't named, such as most elements' outer s, or in no orbital, as between the atoms. At the conduction-band bottom it is so large that the named shells are a poor description. Most metals' empty p shells aren't projected on, so their neighbours' counts and shares take in part of that weight."]}, "run_times": {"this_property": ["Our DFT code, r²SCAN single point with density of states (28 atoms, 75 k-points, 600-point k-mesh for the density of states): 78 s on 16 vCPUs (AMD EPYC)."]}}